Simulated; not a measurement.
{"what": "the Ti 2p XPS line, atom by atom", "series": ["the Ti 2p line in this stack, by the atom's bonds and depth, with typical atoms of the commonest and the most unlike bondings", "the Ti 2p line of Ti in each bonding at an interface, from that of the TiN electrode there, by the stack"], "stack": "monoclinic HfO₂(010) between TiN(001) electrodes with 7.5 more O per nm²", "model": "The clean cell has 304 atoms and an area of 107 Å², with sides of 10.6 and 10.7 Å. It repeats the electrode and the oxide with no vacuum, so it's a shorted capacitor with two interfaces, whose outer planes of metal are 21.9 Å apart. The electrode is 5 atomic planes of rock-salt TiN(001). It's strained by +2.5% and −3.0% in the plane, to fit the oxide, which has r²SCAN's lattice. The oxide has 8 O atoms beyond its formula for each interface. From interface 1 to 2, its planes of 8 cations have 16, 16, 16, 16, 16, 16, 16 and 16 O atoms before, between and after them. The learned potential PET-MAD annealed its faces from 2200 K, with springs that kept the electrode whole and the layers from mixing. r²SCAN took the lowest of 3 such stacks, tried 14 local disturbances on it (none of the last round lowered it by over 0.06 eV), and relaxed its atoms and period. It is one model, and a real interface has many structures.", "method": "XPS binding energies by ΔSCF in VASP 6.6.1, with plane waves to 420 eV and PAW potentials, in the meta-GGA r²SCAN, the meta-GGA LAK and the GGA PBEsol, each self-consistent. A binding energy is the total energy with one core electron taken from one atom, less the ground state's, with the atoms held. The valence electrons relax about the hole. The hole is spherical and has no spin, and the other core electrons are frozen, so there are no multiplets, spin–orbit splittings, satellites or widths. The structures were relaxed beforehand in our DFT code's r²SCAN. The runs have the one k-point (¼, ¼, 0), 0.2 eV of Gaussian smearing and no spin. The electron goes to the Fermi level, so the cell stays neutral. The hole's periodic images are removed by this study's own model of a Gaussian charge between grounded plates, with the oxide's calculated optical permittivity. The metal's electrons screen the hole, partly on its own atom, whose gain is counted in the bands within about 1 eV of the Fermi level. Holes are made only in the metal and within about 5.5 Å of it, since in so small a cell a further one and its images can pull the oxide's conduction band down to the Fermi level. The PAW files are Hf_sv_GW, N, O and Ti_sv. Where mixing didn't settle, a run went on by direct minimisation, and any error from FEXCP is that first try's.", "known_errors": "Against measurements, this study's HSE06 values (r²SCAN's at metals) were off on average by 0.32 eV (28.4%) in 55 shifts of atoms at interfaces or defects (with the right sign in 50 of the 51 of 0.3 eV or more), 0.33 eV (12.1%) in 16 shifts between layers (with the right sign in 16 of the 16 of 0.3 eV or more) and 0.42 eV (42% of a typical shift of 1 eV) in 38 lines counted from another element's or from a metal's Fermi level. Our marks are 25% with nine right signs in ten for each of the first two groups, and 0.5 eV for the third. By those, the first misses. Without GeO₂'s values, whose miss led us to change Ge's PAW file, the first group was 0.29 eV (26.6%) off, and the first misses. 49 more measured values have no calculated one. A measured peak's assignment to a bonding is itself often inferred, and some were measured on another shell, as Ga's and Ge's 3d. As a test of the frozen core, HSE06's shifts between gas molecules were set against all-electron ΔSCF in PySCF: Ti 2p was, in one shift, 0.29 eV (7%) too large. The oxide's binding energies include this model's interface dipole, and are probably too high: against 18 measurements, such stacks' barriers for electrons in our DFT code's HSE06 were 0.8 eV off on average (25%) with oxidised interfaces and 1.3 eV (42%) with stoichiometric ones, mostly too low. In r²SCAN, in two stacks on Ru, a 4 × 4 mesh of k-points lowered the metal's line by 0.12 to 0.13 eV, which can be most of a metal atom's shift, and six of the oxide's by up to 0.06 eV (6% of a shift of 1 eV). In four stacks, twice the area moved eight of the oxide's lines by −0.07 to +0.12 eV. It raised most those whose hole draws part of an electron into the oxide, as happens where the barrier is low. ", "conventions": "A shift is positive where the binding energy is higher, and counts from a layer's mean line in the clean stack: Ti 2p from that of the electrode. A mean line is that of the layer's regular inner atoms, with their mean initial state and the mean screening of up to three of them. In the oxide they are those 3 to 5.5 Å from the metal, which screens them more than it would a thick film, and so unevenly that this zero is uncertain by a few tenths of an eV. A shift's initial-state part is that of the core's Kohn–Sham level in the ground state, and its final-state part is the rest, which comes from how the hole is screened. Each binding energy is calculated as a difference from the same line in a gas, and put on an absolute scale by the measured Ti 2p₃/₂ at 465.4 eV in TiCl₄ (as given in Kahk, Faraday Discuss., 236, 364, 2022). A shift uses no measured value. Bader charges are our DFT code's, in r²SCAN, without the hole. Atoms keep their numbers in the clean stack. A depth counts from the plane that divides two layers, which an interface's own atoms can lie on either side of.", "mean_lines": [{"line": "Ti 2p", "layer": "electrode", "inner_atoms": 12, "of_which_a_hole_counts_in_the_mean": 1, "shift_eV": "the zero", "Ti 2p₃/₂ binding energy from the Fermi level, eV": {"r²SCAN": 455.15, "LAK": 455.02, "PBEsol": 455.58}, "standard_deviation_of_their_initial_state_shifts_in_PBEsol_eV": 0.04}], "atoms_with_a_hole": [{"atom": "Ti65", "place": "4.4 Å into the electrode from the electrode's outer plane at interface 1", "bonds_angstrom": {"N60": 2.075, "N33": 2.102, "N53": 2.11, "N81": 2.128, "N54": 2.13, "N61": 2.139}, "bader_charge": 1.86, "Ti 2p shift, eV": {"r²SCAN": 0.01, "LAK": 0.01, "PBEsol": 0.01}, "parts_of_PBEsol's_shift_eV": {"initial_state": 0.01, "final_state": 0.0}, "Ti 2p₃/₂ binding energy from the Fermi level, eV": {"r²SCAN": 455.16, "LAK": 455.03, "PBEsol": 455.59}}, {"atom": "Ti105", "place": "in the electrode's outer plane at interface 1", "bonds_angstrom": {"O123": 1.933, "N102": 2.064, "N101": 2.095, "N106": 2.13, "N98": 2.152, "N75": 2.26}, "bader_charge": 2.05, "Ti 2p shift, eV": {"r²SCAN": 0.82, "LAK": 0.87, "PBEsol": 0.69}, "parts_of_PBEsol's_shift_eV": {"initial_state": 0.52, "final_state": 0.17}, "Ti 2p₃/₂ binding energy from the Fermi level, eV": {"r²SCAN": 455.97, "LAK": 455.9, "PBEsol": 456.26}}, {"atom": "Ti119", "place": "0.6 Å outside the electrode's outer plane at interface 1", "bonds_angstrom": {"O293": 1.848, "O127": 2.013, "O124": 2.137, "N108": 2.198, "N107": 2.213, "N116": 2.351, "N117": 2.424}, "bader_charge": 2.16, "Ti 2p shift, eV": {"r²SCAN": 1.49, "LAK": 1.55, "PBEsol": 1.29}, "parts_of_PBEsol's_shift_eV": {"initial_state": 1.06, "final_state": 0.23}, "Ti 2p₃/₂ binding energy from the Fermi level, eV": {"r²SCAN": 456.64, "LAK": 456.57, "PBEsol": 456.87}}, {"atom": "Ti103", "place": "0.8 Å outside the electrode's outer plane at interface 1", "bonds_angstrom": {"O128": 1.828, "O121": 1.892, "O291": 1.983, "N97": 2.051, "N109": 2.076}, "bader_charge": 2.19, "Ti 2p shift, eV": {"r²SCAN": 1.26, "LAK": 1.31, "PBEsol": 1.06}, "parts_of_PBEsol's_shift_eV": {"initial_state": 0.77, "final_state": 0.29}, "Ti 2p₃/₂ binding energy from the Fermi level, eV": {"r²SCAN": 456.4, "LAK": 456.33, "PBEsol": 456.64}}, {"atom": "Ti24", "place": "in the electrode's outer plane at interface 2", "bonds_angstrom": {"O299": 1.867, "O283": 2.013, "N13": 2.091, "N12": 2.177, "N3": 2.211, "N42": 2.343, "N21": 2.401}, "bader_charge": 2.11, "Ti 2p shift, eV": {"r²SCAN": 1.12, "LAK": 1.17, "PBEsol": 0.97}, "parts_of_PBEsol's_shift_eV": {"initial_state": 0.81, "final_state": 0.16}, "Ti 2p₃/₂ binding energy from the Fermi level, eV": {"r²SCAN": 456.26, "LAK": 456.19, "PBEsol": 456.55}}], "agreement_of_the_functionals_on_those_shifts": {"margin": 0.1, "all methods": {"on_each_atom's_sign": {"agree": 4, "disagree": 0, "too_close_to_tell": 1}, "on_each_pair's_order": {"agree": 9, "disagree": 0, "too_close_to_tell": 1}}, "LAK against r²SCAN": {"on_each_atom's_sign": {"agree": 4, "disagree": 0, "too_close_to_tell": 1}, "on_each_pair's_order": {"agree": 10, "disagree": 0}, "mean_difference": 0.042, "mean_absolute_difference_as_percent_of_the_mean_size": 4.5, "mean_absolute_difference_in_changes_between_atoms_as_percent_of_their_mean_size": 3.5}, "PBEsol against r²SCAN": {"on_each_atom's_sign": {"agree": 4, "disagree": 0, "too_close_to_tell": 1}, "on_each_pair's_order": {"agree": 9, "disagree": 0, "too_close_to_tell": 1}, "mean_difference": -0.136, "mean_absolute_difference_as_percent_of_the_mean_size": 14.5, "mean_absolute_difference_in_changes_between_atoms_as_percent_of_their_mean_size": 13.8}}, "PBEsol's initial-state shifts of all the Ti atoms, with no hole": [{"layer": "electrode", "bonded_to": "six N", "atoms": 36, "mean_eV": 0.09, "range_eV": [-0.07, 0.27]}, {"layer": "electrode", "bonded_to": "five N and one O", "atoms": 8, "mean_eV": 0.33, "range_eV": [0.02, 0.66]}, {"layer": "electrode", "bonded_to": "five N and two O", "atoms": 8, "mean_eV": 0.81, "range_eV": [0.49, 1.19]}, {"layer": "electrode", "bonded_to": "four N and three O", "atoms": 6, "mean_eV": 1.06, "range_eV": [0.99, 1.12]}, {"layer": "electrode", "bonded_to": "three O and two N", "atoms": 2, "mean_eV": 0.77, "range_eV": [0.77, 0.77]}], "median minutes for one hole on 32 CPUs, with each functional starting from the last one's orbitals": {"PBEsol": 16.0, "r²SCAN": 17.8, "LAK": 19.0}, "run_times": ["single points of the ground state in VASP, in PBEsol, then r²SCAN, then LAK (304 atoms): 3,505 s on 32 vCPUs (AMD EPYC).", "single points with a core hole in VASP, in PBEsol, then r²SCAN, then LAK, 5 runs (304 atoms): 2,681 to 3,479 s each on 32 vCPUs (AMD EPYC, Intel Xeon)."]}